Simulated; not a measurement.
{"formula": "Zn2VN3", "space_group": "Cmc2_1", "property": "spontaneous polarisation and its reversal", "method": {"name": "r²SCAN, by the Berry phase along a path from a relaxed non-polar structure, at 0 K", "program": "The DFT code, with our own scripts for that structure, the path, the branch and the barrier", "known_error": "In our tests on 22 ferroelectric phases, the polarisation at 0 K was typically 28% from the one measured at finite temperature and usually too high, by half or more in all five with barriers under 5 meV per atom. At worst it was 6.6 times the measured one in SrBi₂Ta₂O₉ and 3.5 times in Sn₂P₂S₆, or 1.9 and 2.3 times other published values, which we took up only after seeing those misses. No measurement tests the barrier or the field."}, "notes": ["The polarisation is the change from the reference, a non-polar structure halfway to the reversed crystal, on the one branch that the Berry phase follows over 7 points of a path from there to the crystal, which are interpolated and not relaxed. It is the charge that this route carries, and one that moves other atoms, or turns whole molecules, can give another size or the opposite sign.", "The reference was relaxed with its symmetry held, and is given with its own axes, origin and order of sites.", "The shifts of the crystal's sites run from the reference to the crystal, and are measured from the mean of the N atoms.", "The reference is the top of the path. Another route could be easier.", "The ideal field comes from the path's steepest slope of the energy against the polarisation, with the whole crystal turning over at once. Real crystals switch at far lower fields, by moving the walls between domains, if they don't break down first.", "Of five far references that were found, DFT was given only the one that a learned potential, PET-OMat, chose after relaxing each itself. No value here is the potential's.", "References were sought only in the crystal's primitive cell. An antipolar order that needs a larger cell wasn't tried, and could lie far lower, even below the crystal.", "The remaining notes are on the crystal's structure and ground state.", "The gap in r²SCAN is typically 20 to 30% too narrow, by our tests."], "caution": "Some of these results are doubtful; see the notes after them.", "values": {"spontaneous_polarisation_μC_per_cm2": 123, "switching_barrier_upper_bound_meV_per_atom": 147, "polar_well_depth_upper_bound_meV_per_atom": 147, "ideal_switching_field_upper_bound_MV_per_cm": 29.2, "its_components_along_the_axes_μC_per_cm2": {"c": 124}, "quanta_between_branches_μC_per_cm2": {"c": 60.9}, "shifts_along_the_polarisation_Å": {"Zn": 0.66, "V": 0.6, "N1": -0.14, "N2": 0.07}, "reference_band_gap_eV": 1.22, "reference_energy_above_the_crystal_meV_per_atom": 147, "reference_structure": {"space_group": "Cmcm", "cell": {"a": 9.946, "b": 5.87, "c": 4.54}, "sites": [["Zn", "8g", 0.1684, 0.1645, 0.25], ["V", "4c", 0, 0.6693, 0.25], ["N", "4c", 0, 0.3577, 0.25], ["N", "8g", 0.1531, 0.8237, 0.25]]}}, "structure": {"cell": {"a": 9.475, "b": 5.555, "c": 5.225}, "sites": [["Zn", "8b", 0.1665, 0.1642, 0], ["V", "4a", 0, 0.337, 0.4885], ["N", "4a", 0, 0.3548, 0.8453], ["N", "8b", 0.1524, 0.1803, 0.3869]], "relaxed_in": "r²SCAN", "starting_structure": "a calculated one from the Materials Project"}, "ground_state": {"method": "r²SCAN", "program": "dft", "energy_above_hull_meV_per_atom": 0, "magnetic_order": "none"}, "notes_on_the_results": {"notes": ["The path has a gap at every point that was calculated.", "The search went on to far references, which take a large shear, or a shift of over 1.2 Å for some atom or 0.56 Å as a root mean square. Their paths' values are printed only for comparison, since a real crystal may well not switch by so long a route.", "A far one, in space group P-1, lies 482 meV per atom above the crystal. It gives no firm polarisation, since it has no gap, or one under 0.15 eV, in r²SCAN (whose gaps are usually too narrow). Followed across the little gap that is left, its path gives a polarisation of 150 μC/cm² along −c and a barrier of 482 meV per atom, which are too unsure to be given as values."]}, "run_times": {"this_property": ["r²SCAN relaxation, 2 runs (12 atoms, 72 k-points): 9 s (2 steps) and 14 s (9 steps) on 4 vCPUs (AMD EPYC).", "r²SCAN relaxation, 2 runs (12 atoms): 6 s (180 k-points, 2 steps) and 17 s (72 k-points, 15 steps) on 16 vCPUs (AMD EPYC).", "r²SCAN single point (12 atoms, 300 k-points): 12 s on 4 vCPUs (AMD EPYC).", "r²SCAN single point (12 atoms, 336 k-points): 10 s on 16 vCPUs (AMD EPYC).", "r²SCAN single point with band energies, 5 runs (12 atoms, 72 k-points): from 8 s (bands at 15 k-points) to 12 s (bands at 85 k-points) on 4 vCPUs (AMD EPYC), summing to 49 s.", "r²SCAN single point with band energies, 2 runs (12 atoms, 210 k-points): 7 s (bands at 22 k-points) and 14 s (bands at 544 k-points) on 16 vCPUs (AMD EPYC).", "r²SCAN single point with Berry-phase polarisation, 8 runs (12 atoms): from 15 s (288 k-points) to 27 s (8×8×8 k-mesh) on 4 vCPUs (AMD EPYC), summing to 2.7 min.", "r²SCAN single point with Berry-phase polarisation, 10 runs (12 atoms, 8×8×8 k-mesh): 16 to 23 s each on 16 vCPUs (AMD EPYC), summing to 3.2 min.", "The learned potential PET-OMat, screening of polarisation-switching paths (12 atoms, 5 paths): 23 s on 4 vCPUs (Intel Xeon).", "Together these used 84 vCPU-minutes."]}}